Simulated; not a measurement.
{"reaction": "AsMe2Ph → AsMe2 + Ph", "what": "Loss of Ph from dimethyl(phenyl)arsine as a radical, in the gas", "ligands": {"Me": "methyl", "Ph": "phenyl"}, "about": "Each species is calculated as one uncharged molecule in vacuum, in its lowest form found, whatever its form in a real solid, liquid or vapour. Molecules are chosen to fill series, and some have never been made.", "series": ["Loss of Ph from MMe2Ph as a radical, in the gas", "Loss of X from AsMe2X as a radical, in the gas", "Loss of Ph from AsPhZ2 as a radical, in the gas"], "method": {"program": "The DFT code, in Gaussian basis sets, with all electrons and scalar relativity (X2C).", "structures": "Shapes, conformers and spins were searched with the learned potential OrbMol-v2. The lowest few of each spin were then relaxed in PBE0-D3(BJ), which also gave the harmonic vibrations. That used x2c-TZVPPall on C and H, and the energies' basis on other atoms.", "energies": "Single points on those structures, each with a search for lower electronic states, in x2c-TZVPPall (quadruple zeta from K on) with added diffuse functions, and with no counterpoise correction. Open shells are unrestricted, and so is a singlet where that lowers it. Each species has the spin that is lowest in ωB97M-V, which is the main method. ωB97M(2) is a double hybrid.", "CCSD(T)": "On restricted Hartree–Fock orbitals, in x2c-TZVPPall, plus MP2's change on going to x2c-QZVPPall with added diffuse functions. Hf to Hg instead have cc-pwCVTZ-PP and cc-pwCVQZ-PP, with core potentials. The valence is correlated, with any shells just under it, and the rest is frozen. It isn't extrapolated to a complete basis.", "thermal_terms": "An ideal gas at 1 bar, of rigid rotors with PBE0-D3(BJ)'s unscaled harmonic vibrations. The entropy of modes under about 100 cm⁻¹ is damped by Grimme's formula. Only one conformer counts, so entropies and free energies of floppy molecules are rough. All the methods share these terms, and the spin–orbit shift.", "charges_and_bond_orders": "Intrinsic charges and spin populations come from the DFT code's own form of intrinsic atomic orbitals, and bond orders are Wiberg–Mayer indices in similar orbitals.", "spin_orbit_coupling": "Only degenerate radicals' first-order lowering is counted, from their PBE0 orbitals, or for a free atom from the DFT code's built-in PBE atom."}, "check_against_measurements": "This reaction counts as unchecked, as the check had too few cases like it. On 36 measured main-group bond enthalpies (nearly all to H, halogens or alkyls, and none of them to Ga or In), ωB97M-V is off by a mean of 10 kJ/mol (3.1%), and passes the marks that were set beforehand.", "check_of_the_search": "Of 139 random reactions that were searched again, with 2.5 times the effort and other random starts, 0 of 263 species and 2 of 32 saddles came out over 4 kJ/mol lower. The largest fall in a barrier was 41 kJ/mol (13%). The reaction enthalpies moved by a mean of 0.1 kJ/mol (0.04%). That leaves out 1 whose repeat hadn't ended.", "products_less_reactants": {"enthalpy_at_298_K_kJ_per_mol": {"ωB97M-V": 314.9, "PBE0-D3(BJ)": 307.1, "r²SCAN-D4": 288.7, "ωB97M(2)": 326.3, "CCSD(T)": 318.1}, "agreement": "The 5 values agree on its sign. They span 38 kJ/mol, or 12% of ωB97M-V's.", "its_parts_kJ_per_mol": {"ωB97M-V electronic energy": 325.7, "spin–orbit shift": 0.0, "PBE0-D3(BJ) zero-point energy": -12.1, "heating to 298 K": 1.2}, "PBE0-D3(BJ)_entropy_at_298_K_J_per_mol_K": 183, "ωB97M-V_Gibbs_energy_at_1_bar_kJ_per_mol": {"298 K": 260, "500 K": 222, "700 K": 185}, "D3(BJ)_dispersion's_part_of_PBE0's_value_kJ_per_mol": 16.4}, "the_broken_bond_in_PBE0-D3(BJ)": {"ligand": "Ph", "distances_Å": {"As–C": 1.956}, "bond_order": 0.94, "relaxed_force_constant_N_per_m": 259, "ligand's_intrinsic_charge_e": -0.19, "ligand's_Bader_charge_e": -0.34, "electronic_energy_to_part_the_unrelaxed_fragments_kJ_per_mol": 329, "their_relaxation_afterwards_kJ_per_mol": {"the rest": -1, "the ligand": -10}}, "ceilings_on_the_rate": {"method": "A rough ceiling, as no path was searched: the equilibrium constant, times the rate at which the two products would rejoin if every collision of hard spheres 5 Å across did so, and at most kT/h. A barrier to rejoining, a change of spin or the need to line up makes the real rate lower, perhaps by powers of ten. It's the forward rate alone, in the high-pressure limit, so a small molecule at a reactor's pressure can be far slower, and a surface far faster. The rates aren't checked against measurements, and an error of 10 kJ/mol changes one 8-fold at 300 °C. The methods share their entropies, whose error can be tenfold too, and isn't in the spread.", "200 °C": {"log10_of_the_rate_per_s": {"ωB97M-V": -15.3, "PBE0-D3(BJ)": -14.5, "r²SCAN-D4": -12.4, "ωB97M(2)": -16.6, "CCSD(T)": -15.7}, "spread_across_methods_in_powers_of_ten": 4.1, "in_ωB97M-V": {"set_by": "the products' parting", "ΔH_kJ_per_mol": 313, "log10_of_the_prefactor_of_exp(−ΔH/RT)_per_s": 19.3}}, "300 °C": {"log10_of_the_rate_per_s": {"ωB97M-V": -9.3, "PBE0-D3(BJ)": -8.6, "r²SCAN-D4": -6.9, "ωB97M(2)": -10.3, "CCSD(T)": -9.6}, "spread_across_methods_in_powers_of_ten": 3.4, "in_ωB97M-V": {"set_by": "the products' parting", "ΔH_kJ_per_mol": 312, "log10_of_the_prefactor_of_exp(−ΔH/RT)_per_s": 19.2}}, "400 °C": {"log10_of_the_rate_per_s": {"ωB97M-V": -5.0, "PBE0-D3(BJ)": -4.4, "r²SCAN-D4": -3.0, "ωB97M(2)": -5.9, "CCSD(T)": -5.3}, "spread_across_methods_in_powers_of_ten": 2.9, "in_ωB97M-V": {"set_by": "the products' parting", "ΔH_kJ_per_mol": 311, "log10_of_the_prefactor_of_exp(−ΔH/RT)_per_s": 19.1}}}, "species": [{"species": "AsMe2Ph", "name": "dimethyl(phenyl)arsine", "formula": "C8H11As", "spin": "singlet", "starts_relaxed": {"by the learned potential": 24, "by DFT, until clearly higher": 2}, "in_PBE0-D3(BJ)": {"bonds_to_the_centre": [{"ligand": "Me", "count": 2, "distances_Å": {"As–C": 1.963}, "bond_order": 0.97, "relaxed_force_constant_N_per_m": 245, "ligand's_intrinsic_charge_e": -0.18}, {"ligand": "Ph", "count": 1, "distances_Å": {"As–C": 1.956}, "bond_order": 0.94, "relaxed_force_constant_N_per_m": 259, "ligand's_intrinsic_charge_e": -0.19}], "angles_degrees": {"C–As–C": [97, 98]}, "centre's_charge_e": {"intrinsic": 0.55, "Bader": 0.92}, "dipole_moment_D": 0.97, "highest_filled_level_eV": -6.7, "orbital_gap_eV": 6.14, "zero_point_energy_kJ_per_mol": 433.2, "entropy_at_298_K_J_per_mol_K": 413, "strongest_harmonic_infrared_bands_[cm⁻¹,km/mol]": [[720, 33], [757, 35], [854, 35], [3056, 28], [3198, 26]], "atoms_Å": "As 0.000 0.000 0.000; C -1.033 -1.661 -0.162; H -1.071 -2.012 -1.193; H -2.047 -1.475 0.193; H -0.576 -2.426 0.464; C -0.888 0.969 -1.458; H -1.897 1.232 -1.137; H -0.334 1.885 -1.663; H -0.944 0.369 -2.366; C 1.560 -1.176 -2.223; C 2.729 -1.557 -2.861; C 3.958 -1.334 -2.254; C 4.010 -0.729 -1.009; C 2.836 -0.349 -0.373; C 1.600 -0.568 -0.972; H 0.609 -1.358 -2.711; H 2.684 -2.029 -3.835; H 4.872 -1.632 -2.754; H 4.966 -0.552 -0.530; H 2.880 0.125 0.602"}}, {"species": "AsMe2", "name": "dimethylarsenic", "formula": "C2H6As", "spin": "doublet", "⟨S²⟩_in_ωB97M-V": 0.753, "starts_relaxed": {"by the learned potential": 16, "by DFT, until clearly higher": 1}, "in_PBE0-D3(BJ)": {"bonds_to_the_centre": [{"ligand": "Me", "count": 2, "distances_Å": {"As–C": 1.963}, "bond_order": 1.01, "relaxed_force_constant_N_per_m": 243, "ligand's_intrinsic_charge_e": -0.17}], "angles_degrees": {"C–As–C": [96]}, "centre's_charge_e": {"intrinsic": 0.34, "Bader": 0.58}, "centre's_intrinsic_spin_population": 0.99, "dipole_moment_D": 1.13, "highest_filled_level_eV": -5.79, "orbital_gap_eV": 3.56, "zero_point_energy_kJ_per_mol": 190.6, "entropy_at_298_K_J_per_mol_K": 309, "strongest_harmonic_infrared_bands_[cm⁻¹,km/mol]": [[589, 31], [912, 22], [1459, 19], [3046, 22], [3156, 14]], "atoms_Å": "As 0.000 0.000 0.000; C 1.621 -0.310 -1.063; H 2.457 0.257 -0.650; H 1.878 -1.371 -1.050; H 1.450 0.003 -2.092; C 0.733 -0.680 1.690; H -0.020 -0.608 2.472; H 1.035 -1.723 1.577; H 1.607 -0.094 1.979"}}, {"species": "Ph", "name": "phenyl radical", "formula": "C6H5", "smiles": "[c]1ccccc1", "spin": "doublet", "⟨S²⟩_in_ωB97M-V": 0.759}], "run_times": ["search over shapes, conformers and spins, with the learned potential OrbMol-v2, 3 runs (9 to 20 atoms): 17 to 101 s each on 4 vCPUs (AMD EPYC, Intel Xeon).", "PBE0-D3(BJ) relaxations and vibrations, in the DFT code (20 atoms): 193 s on 8 vCPUs (AMD EPYC).", "single points in four functionals, with PBE0's charges and bond orders, in the DFT code (20 atoms): 150 s on 8 vCPUs (AMD EPYC).", "PBE0-D3(BJ) relaxations and vibrations, in the DFT code, 2 runs (9 to 11 atoms): 28 to 40 s each on 4 vCPUs (AMD EPYC).", "single points in four functionals, with PBE0's charges and bond orders, in the DFT code, 2 runs (9 to 11 atoms): 40 to 41 s each on 4 vCPUs (AMD EPYC).", "CCSD(T) in a triple-zeta basis, and MP2 in a quadruple-zeta one, in the DFT code (20 atoms): 414 s on 32 vCPUs (AMD EPYC).", "CCSD(T) in a triple-zeta basis, and MP2 in a quadruple-zeta one, in the DFT code (9 atoms): 69 s on 8 vCPUs (AMD EPYC).", "CCSD(T) in a triple-zeta basis, and MP2 in a quadruple-zeta one, in the DFT code (11 atoms): 76 s on 16 vCPUs (AMD EPYC).", "PBE0-D3(BJ) single points of the two unrelaxed fragments, in the DFT code (9 atoms): 7 s on 4 vCPUs (AMD EPYC)."]}